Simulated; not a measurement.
{"formula": "Mn4Co3Pt", "space_group": "Pmmm", "property": "orbital make-up of the electronic states", "method": {"name": "r²SCAN, with Löwdin's projections of the states", "program": "our DFT code", "known_error": "In our tests on 61 crystals, our DFT code and VASP agreed within 0.05 eV on a centre and 1 point on a share nine times in ten, but another choice of orbitals often changes a share by 10 to 60% of itself, and typically moves a centre by 0.1 eV, or by 0.3 for an early metal's d and 0.7 for a metal's p."}, "notes": ["Our DFT code projects the states on free atoms' orbitals, made orthogonal by Löwdin's method, and our own script averages over energy, so counts and shares are approximate.", "A shell's centre is the mean energy of the middle 80% of its filled states, over all its element's atoms, and its marks are the means around their 10% and 90% points. Its count includes its share of the bonds, so a formally empty shell has one too.", "Energies are from the Fermi level, and states are counted down to −12 eV. A shell may have gaps between its marks, so its centre is a mean and needn't be a level. Weight in a distant band can pull a mark far out, and the centre too.", "Densities of states are of both spins, and are converged to about 5%, except beside narrow peaks and in dips. Those at the Fermi level are averaged over about 0.1 eV, so beside a steep edge they take in its tail.", "The rest of the states lies in shells that aren't named, such as most elements' outer s, or in no orbital, as between the atoms. Most metals' empty p shells aren't projected on, so their neighbours' counts and shares take in part of that weight.", "These states are calculated without spin–orbit coupling, which would split Pt 5d.", "The remaining notes are on the crystal's structure and ground state.", "r²SCAN puts the magnetic metals Cr, Fe and Co too low in energy beside many of their compounds, so one that has been made can seem unstable, most of all where that element is among its competing phases.", "r²SCAN can give a metal moments that are too large, or that the real one lacks, and can choose the wrong order.", "r²SCAN's large moments on Mn made several metals' volumes over 5% too large in our tests."], "structure": {"cell": {"a": 2.916, "b": 4.15, "c": 8.231}, "sites": [["Mn", "1a", 0, 0, 0], ["Mn", "1c", 0, 0, 0.5], ["Mn", "2r", 0, 0.5, 0.2345], ["Co", "1f", 0.5, 0.5, 0], ["Co", "2s", 0.5, 0, 0.2473], ["Pt", "1h", 0.5, 0.5, 0.5]], "relaxed_in": "r²SCAN", "starting_structure": "a calculated one from the Alexandria database"}, "values": {"filled_shells": {"Mn 3d": {"electrons_per_atom": 5.7, "centre_eV": -2.13, "lower_mark_eV": -4.4, "upper_mark_eV": -0.6}, "Co 3d": {"electrons_per_atom": 7.9, "centre_eV": -1.65, "lower_mark_eV": -3.6, "upper_mark_eV": -0.5}, "Pt 5d": {"electrons_per_atom": 9.0, "centre_eV": -4.1, "lower_mark_eV": -5.7, "upper_mark_eV": -1.4}}, "states_at_the_fermi_level_per_eV_per_atom": 0.73, "mean_states_per_eV_per_atom_in_ranges_from_the_fermi_level": {"−1.5 to 0 eV": 2.04, "−0.3 to 0 eV": 0.83, "0 to 0.3 eV": 0.52, "0 to 1.5 eV": 0.28}, "shares_at_the_fermi_level_percent": {"Mn 3d": 41, "Co 3d": 41, "Pt 5d": 6, "the rest": 12}, "states_at_the_fermi_level_per_eV_per_atom_of_its_element": {"Mn 3d": 0.61, "Co 3d": 0.81, "Pt 5d": 0.33}}, "ground_state": {"method": "r²SCAN", "program": "our DFT code", "energy_above_hull_meV_per_atom": 85, "magnetic_order": "ferromagnetic"}, "notes_on_the_results": {"notes": ["Within 1.5 eV of the Fermi level the density of states, per eV and atom and averaged over about 0.1 eV, is highest (3.06) at −1.40 eV. It stays above half of that from −1.78 to −0.48 eV, which reaches beyond those 1.5 eV. Within 1.5 eV of the Fermi level it is lowest (0.16) at +0.55 eV."]}, "run_times": {"this_property": ["Our DFT code, r²SCAN single point with density of states (8 atoms, 540 k-points, 2,816-point k-mesh for the density of states, spin-polarised): 65 s on 16 vCPUs (AMD EPYC)."]}}